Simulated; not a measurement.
{"formula": "Sr4Bi2O", "space_group": "I4/mmm", "property": "refractive index and optical absorption", "method": {"name": "r²SCAN with spin–orbit coupling, by independent particles, with the shift that would give HSE06's gap without the coupling, and without excitons, local fields or phonons", "program": "dft", "known_error": "In our tests it missed 15 measured gaps of compounds of Tl, Pb or Bi by 0.4 eV on average, mostly too low, and eight refractive indices were 4% too high."}, "notes": ["Each transition is smeared by 0.1 eV, which limits how well an onset is placed.", "The remaining notes are on the crystal's structure and ground state.", "Without spin–orbit coupling, the gap in r²SCAN+rVV10 of a compound of Pb, Bi or Po can be far wider than the real one, as it is in PbTe and Bi₂Te₃.", "With spin–orbit coupling a gap in r²SCAN+rVV10 is usually too narrow, so it needn't be nearer the real one than the gap without."], "caution": "Some of these results are doubtful; see the notes after them.", "values": {"refractive_index_at_long_wavelengths": 2.91, "electronic_permittivity": 8.46, "refractive_index_at_589_nm": 3.3, "refractive_index_at_589_nm_by_polarisation": {"across c": 3.2, "along c": 3.5}, "birefringence_at_long_wavelengths": 0.137, "birefringence_at_589_nm": 0.297, "abbe_number": null, "onset_of_direct_absorption_at_1_per_μm_eV": 1.15, "onset_above_band_gap_eV": 0.24, "onset_of_direct_absorption_at_10_per_μm_eV": 1.83, "direct_absorption_at_589_nm_per_μm": 14, "efficiency_of_an_ideal_solar_cell_0.5_μm_thick_by_direct_absorption_percent": 23.9}, "structure": {"cell": {"a": 5, "c": 17.447}, "sites": [["Sr", "4c", 0, 0.5, 0], ["Sr", "4e", 0, 0, 0.1669], ["Bi", "4e", 0, 0, 0.361], ["O", "2a", 0, 0, 0]], "relaxed_in": "r²SCAN+rVV10", "starting_structure": "a calculated one from the Open Quantum Materials Database"}, "ground_state": {"method": "r²SCAN+rVV10", "program": "dft", "energy_above_hull_meV_per_atom": 0, "magnetic_order": "none"}, "notes_on_the_results": {"notes": ["Every transition is moved up by 0.20 eV, which without the coupling would make the least direct gap 1.60 eV, as in HSE06. The coupling narrows r²SCAN's least direct gap by 0.50 eV, to 0.90 eV, which the shift makes 1.10 eV. It narrows r²SCAN's band gap by 0.50 eV, and the same change turns the 1.42 eV in HSE06 into 0.91 eV.", "Some polarisation reaches 1 per μm at 1.10 eV, and at 1.58 eV all of them do, a spread of 0.48 eV. By axis, it is first reached at 1.10 eV across c and 1.58 eV along c.", "Up to 8 eV, the mean ε₂, smoothed, has a peak of 9.8 at 3.0 eV.", "Light of 589 nm lies above the direct gap, so the index there is the real part of a complex one, which we haven't tested and which can change fast with the wavelength. The mean index rises by 0.0569 from 656 to 486 nm, for an Abbe number of 40.5, which doesn't count, since the crystal absorbs at or near those wavelengths.", "Sunlight (AM1.5G) offers 52.1 mA/cm² above the band gap of 0.91 eV, of which a film 500 nm thick on a mirror, with no reflection at its front, absorbs 41.7. With only the radiative loss of a perfect absorber with that gap, a film's efficiency would be 23.9%.", "Without the coupling, by the same functional and shift, absorption would reach 1 per μm at 1.60 eV, which is 0.18 eV above its band gap of 1.42 eV; the spread between polarisations would be 0.44 eV; at 589 nm the absorption would be 11 per μm and the index 3.48; a film's efficiency would be 25.6%."]}, "run_times": {"this_property": ["r²SCAN single point, 2 runs (7 atoms): 3 s (75 k-points) and 5 s (243 k-points) on 4 vCPUs (AMD EPYC).", "r²SCAN single point with band energies, 4 runs (7 atoms, 75 k-points): from 4 s (bands at 14 k-points) to 11 s (bands at 50 k-points) on 4 vCPUs (AMD EPYC), summing to 23 s.", "HSE06 single point (7 atoms, 64 k-points): 25 s on 16 vCPUs (Intel Xeon).", "r²SCAN+SOC single point with band energies (7 atoms, 75 k-points, with a search for the band edges): 29 s on 16 vCPUs (AMD EPYC).", "r²SCAN+SOC single point with independent-particle optics (7 atoms, 147 k-points, 3,969-point k-mesh for the optics, 118 empty bands): 18 min on 16 vCPUs (Intel Xeon).", "r²SCAN single point with independent-particle optics (7 atoms, 147 k-points, 3,969-point k-mesh for the optics, 59 empty bands): 79 s on 16 vCPUs (Intel Xeon).", "r²SCAN single point with independent-particle optics (7 atoms, 72 k-points, 59 empty bands): 53 s on 4 vCPUs (AMD EPYC).", "Together these used 5.4 vCPU-hours."]}}